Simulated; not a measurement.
{"formula": "CrPt5P", "space_group": "P4/mmm", "property": "relaxed structure and formation energy", "method": {"name": "r²SCAN", "program": "our DFT code", "known_error": "On magnetic metals in our tests, it missed measured formation enthalpies by 0.08 eV per atom and volumes by 2% on average. Its competing phases and elements may have used any of our builds. Put on one zero, their energies agreed within 0.13 meV per atom in nine of ten, but about one magnetic run in fifty ended in another state."}, "notes": ["A learned potential took the relaxation's first steps, and DFT finished it. No distortion of lower symmetry was looked for, except any that an order of spins or orbitals brings, so the crystal may be unstable against one.", "The values with spin–orbit coupling rest on a further run, with no atom moved and the spins started along c. All the others leave it out. In our tests on six compounds, our DFT code and VASP differed by 0.01 eV per atom on average in the coupling's effect on the formation energy.", "The hull is built from a list of measured and predicted phases of these elements, in the same method. Most of those were relaxed by a learned potential and then loosely by DFT, which in a few left the potential's cell as it was.", "In our tests the cohesive energies of 22 transition metals missed by 0.4 eV per atom on average, and a compound carries its elements' errors in proportion.", "The states at the Fermi level are averaged over about 0.1 eV.", "A label such as Pt1 counts that element's sites, in the structure's order.", "Our list of phases has no other structure of this formula, so none was compared.", "r²SCAN puts the magnetic metals Cr, Fe and Co too low in energy beside many of their compounds, so one that has been made can seem unstable, most of all where that element is among its competing phases. In our tests, the formation energies of CoSb, Co₂P, Zr₂Co, HfCo₂, FeGe, FeSi and Cr₃Si lay about 0.1 to 0.2 eV per atom above measured ones, but those of Pt's alloys with Cr or Fe (CrPt₃, FePt, FePt₃ and Fe₃Pt) lay about as far below.", "r²SCAN can give a metal moments that are too large, or that the real one lacks, and can choose the wrong order."], "values": {"formation_energy_eV_per_atom": -0.422, "energy_above_hull_meV_per_atom": 0, "cohesive_energy_eV_per_atom": 5.46, "band_gap_eV": 0.0, "states_at_fermi_level_per_eV_per_atom": 0.69, "unenhanced_sommerfeld_coefficient_mJ_per_K2_per_mol_of_atoms": 1.63, "density_g_per_cm3": 16.65, "volume_Å3_per_atom": 15.08, "magnetic_order": "ferromagnetic", "kind_of_order_is_decided_in_this_method": true, "net_moment_μB_per_formula_unit": 3.43, "formation_energy_with_spin_orbit_eV_per_atom": -0.391, "band_gap_with_spin_orbit_eV": 0.0, "states_at_fermi_level_with_spin_orbit_per_eV_per_atom": 0.66, "dimensions_of_bonding": 3, "is_polar": false, "nearest_neighbours_Å": {"Pt–P": 2.43, "Cr–Pt": 2.76}, "neighbours": {"Cr": "12 Pt (4 at 2.76 and 8 at 2.81 Å) [cuboctahedron]", "Pt1": "4 Cr at 2.76 Å and 8 Pt at 2.81 Å [cuboctahedron]", "Pt2": "2 P at 2.43 Å (107° apart), 7 Pt (4 at 2.76, 2 at 2.81 and 1 at 2.90 Å) and 2 Cr at 2.81 Å", "P": "8 Pt at 2.43 Å [PPt₈ cube]"}, "shortest_distances_of_other_pairs_Å": {"Cr–Cr": 3.9}, "lowest_mixture_of_other_formulas": [{"formula": "Cr2Pt8P", "space_group": "P4/mmm", "share_of_atoms": 0.786, "formation_energy_eV_per_atom": -0.393, "structure_is_by_analogy": true}, {"formula": "Pt5P2", "space_group": "C2/c", "share_of_atoms": 0.188, "formation_energy_eV_per_atom": -0.445, "structure_is_from": "the Materials Project"}, {"formula": "PtP2", "space_group": "Pa-3", "share_of_atoms": 0.027, "formation_energy_eV_per_atom": -0.794, "structure_is_from": "the Materials Project"}], "energy_above_that_mixture_meV_per_atom": -9}, "structure": {"cell": {"a": 3.902, "c": 6.931}, "sites": [["Cr", "1a", 0, 0, 0], ["Pt", "1c", 0.5, 0.5, 0], ["Pt", "4i", 0, 0.5, 0.2909], ["P", "1d", 0.5, 0.5, 0.5]], "relaxed_in": "r²SCAN", "before_relaxation": {"source": "a calculated one from the Open Quantum Materials Database", "space_group": "P4/mmm", "cell": {"a": 3.939, "c": 6.953}, "sites": [["Cr", "1a", 0, 0, 0], ["Pt", "1c", 0.5, 0.5, 0], ["Pt", "4i", 0, 0.5, 0.2896], ["P", "1d", 0.5, 0.5, 0.5]]}}, "notes_on_the_results": {"notes": ["The formation energy is relative to antiferromagnetic bcc Cr, fcc Pt and black P (measured enthalpies usually start from red P or else from white P, which lies higher).", "The relaxed crystal is itself among the listed phases, one from OQMD."]}, "run_times": {"relaxation_and_ground_state": ["The learned potential PET-OMat, first guess at the structure, which DFT may not use (7 atoms): 10 s on 4 vCPUs (AMD EPYC).", "Our DFT code, r²SCAN single point, 11 runs (spin-polarised): from 7 s (7 atoms, 96 k-points) to 28 s (14 atoms, 150 k-points, light settings) on 4 vCPUs (AMD EPYC), summing to 2.9 min.", "Our DFT code, r²SCAN single point, 5 runs (spin-polarised): from 11 s (14 atoms, 192 k-points, light settings) to 42 s (28 atoms, 242 k-points) on 16 vCPUs (AMD EPYC), summing to 1.7 min.", "Our DFT code, r²SCAN relaxation, 3 runs (spin-polarised): from 10 s (7 atoms, 384 k-points, 5 steps) to 26 s (14 atoms, 192 k-points, 5 steps) on 16 vCPUs (AMD EPYC), summing to 50 s.", "Our DFT code, r²SCAN single point (14 atoms, 486 k-points, spin-polarised): 99 s on 16 vCPUs (AMD EPYC).", "Our DFT code, r²SCAN single point with band energies (7 atoms, 968 k-points, bands at 205 k-points, spin-polarised): 12 s on 16 vCPUs (AMD EPYC).", "Our DFT code, r²SCAN single point with density of states (7 atoms, 216 k-points, 1,728-point k-mesh for the density of states, spin-polarised): 10 s on 16 vCPUs (AMD EPYC).", "Our DFT code, r²SCAN+SOC single point with density of states (7 atoms, 216 k-points, 1,728-point k-mesh for the density of states): 24 s on 16 vCPUs (AMD EPYC).", "Together these used 92 vCPU-minutes."]}}